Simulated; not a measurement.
{"formula": "Ca6Ni2Sn", "space_group": "Immm", "property": "Bader charges", "method": {"name": "r²SCAN, with Bader's analysis of the density", "program": "our DFT code", "known_error": "In our tests on over 100 crystals, our DFT code's and VASP's mean charges of an element differed by 0.01 e in the median, and by about 0.3 e at most, in perchlorates, where our DFT code's match a calculation with all the electrons."}, "notes": ["Sites are numbered by element in the order of the structure's list, and are given only where an element's atoms differ by 0.05 e or more.", "A Bader charge is not an oxidation state: in a salt it's usually smaller, and in an alloy it also counts how the atoms share the space.", "Our own script averages the atoms' charges, and gives any maximum of the density on a bond between two like atoms of a non-metal or metalloid to those atoms.", "Electrons between the atoms, as in an electride, count as an atom's unless the density has a maximum there.", "The values leave out spin–orbit coupling."], "values": {"mean_charges_e": {"Ca": 1.18, "Ni": -1.79, "Sn": -2.51}, "charges_of_unlike_sites_e": {"Ca1": 1.18, "Ca2": 1.16, "Ca3": 1.21, "Ni1": -1.64, "Ni2": -1.94, "Sn1": -2.72, "Sn2": -2.31}, "mean_basin_volumes_Å3": {"Ca": 17.9, "Ni": 34.4, "Sn": 59.8}, "electrons_outside_the_atoms_per_formula_unit": 1.01}, "structure": {"cell": {"a": 9.709, "b": 9.869, "c": 10.533}, "sites": [["Ca", "8l", 0, 0.295, 0.235], ["Ca", "8m", 0.196, 0, 0.1763], ["Ca", "8n", 0.2899, 0.3158, 0], ["Ni", "4g", 0, 0.1178, 0], ["Ni", "4i", 0, 0, 0.3914], ["Sn", "2b", 0, 0.5, 0.5], ["Sn", "2d", 0.5, 0, 0.5]], "relaxed_in": "r²SCAN", "starting_structure": "a calculated one from the Alexandria database"}, "ground_state": {"method": "r²SCAN", "program": "our DFT code", "energy_above_hull_meV_per_atom": 67, "magnetic_order": "none"}, "notes_on_the_results": {"notes": ["The density has maxima away from the nuclei, whose 1.01 electrons per formula unit belong to no atom.", "The basins leave out 6% of the cell, where the density is under 0.001 electrons per bohr³ or belongs to no atom."]}, "run_times": {"this_property": ["Our DFT code, r²SCAN single point with Bader charges (18 atoms, 192 k-points): 34 s on 16 vCPUs (Intel Xeon)."]}}